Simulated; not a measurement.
{"formula": "CaWO4", "space_group": "I4_1/a", "property": "the optical frequencies, with the atoms that move in each", "method": {"name": "lattice dynamics at Γ, starting from the crystal as relaxed in revPBE", "program": "our DFT code", "run_in": "revPBE", "as_run": ["Our DFT code calculated the vibrations at Γ by perturbation theory in revPBE, for the relaxed crystal."], "in_general": "The harmonic frequencies at the zone centre of the primitive cell are calculated in the ground state's own method and magnetic order, for a metal or an insulator. They leave out the longitudinal shift, anharmonicity and the rest of the zone, so they can't show that a crystal is stable. Against 15 or more crystals' measurements, r²SCAN's and HSE06's highest frequency was typically 2 or 3% off, more if soft. Our DFT code gives the force constants, or VASP the forces on displaced atoms, from which our own scripts take them. The scripts impose the crystal's symmetry and the acoustic sum rule, and find the modes."}, "notes": ["Our DFT code calculated the vibrations at Γ by perturbation theory in revPBE, for the relaxed crystal."], "values": {"lowest_optical_vibration_at_Γ_in_cm⁻¹": 84, "highest_vibration_at_Γ_without_the_longitudinal_shift_in_cm⁻¹": 886}, "structure": {"origin_choice": 2, "cell": {"a": 5.367, "c": 11.717}, "sites": [["Ca", "4a", 0, 0.25, 0.125], ["W", "4b", 0, 0.25, 0.625], ["O", "16f", 0.144, 0.0077, 0.7089]], "relaxed_in": "revPBE", "starting_structure": "a measured one from the Crystallography Open Database"}, "notes_on_the_results": {"notes": ["Optical vibrations at Γ in cm⁻¹, each with the element that has the largest share of its kinetic energy: 84 (85% W), 104 (×2, 78% W), 134 (×2, 76% O), 142 (81% Ca), 153 (×2, 96% Ca), 160 (×2, 69% Ca), 175 (97% Ca), 186 (100% O), 231 (87% O), 233 (×2, 97% O), 258 (100% O), 279 (×2, 88% O), 303 (98% O), 311 (100% O), 373 (×2, 95% O), 374 (97% O), 400 (100% O), 402 (98% O), 755 (90% O), 762 (×2, 87% O), 764 (×2, 88% O), 807 (87% O), 885 (100% O), 886 (100% O). In a polar crystal these are the transverse frequencies.", "Each element's frequency in cm⁻¹, if one of its atoms moved in every primitive cell, all in step, with the other atoms held, as a root mean square over sites and directions: Ca 157, W 289 and O 501. The root mean square of all the frequencies at Γ, with the three acoustic ones as zero, is 431 cm⁻¹."]}, "run_times": {"this_calculation": ["Our DFT code, revPBE DFPT Γ-point phonons with their ground state (12 atoms, 75 k-points): 23 s on 16 vCPUs (Intel Xeon)."]}}